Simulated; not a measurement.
{"material": "Sn(100) on CdF₂(110) (fluorite structure)", "family": "metal films on oxides and halides", "design": {"metal": "Sn(100)", "substrate": "CdF2(110)"}, "interface": "Sn(100) on CdF₂(110) (fluorite structure)", "metal_structure": "β-tin", "model": "A clean film on a clean face, at 0 K. It is strained to a common cell with at least six of its atoms to a layer, and never to a smaller one or a multiple of that, even where the two lattices match, so it usually meets the face at many different sites. The work of adhesion is the work to part them, or twice the metal's surface energy if that is less. The contact angle follows from it by the Young–Dupré equation.", "method": "r²SCAN+rVV10 with PAW at 450 eV, in the DFT code. The learned potential PET-MAD searched for the face's reconstruction and the film's placing, and DFT relaxed the lowest that it found, with the ceramic's lower half held and the film's outer layers rigid. There is no dipole correction. Each material's crystal and surface energy, and an insulator's band edges, were calculated once beforehand, and aren't among this design's timed runs.", "check_against_measurements": {"summary": "The work of adhesion was compared with published wetting, mostly read at second hand (Harding 1970, Ogino 1973, Li 1992, Gladkikh 2015, and others). Nearly all is of liquid drops, whose works were divided by 0.78, the median ratio of the liquids' measured tensions to the calculated surface energies. On 46 pairs, changes were 0.73 J/m² off, against 0.84 for predicting none, but changes of substrate alone were no better than predicting none, and Fe, Co and Ni on silica came out about 1 J/m² too low. So the least change is supported only for a change of metal. A single contact angle, fitted to all pairs, does better, at 0.60. Pairs that reacted in the laboratory were left out, though some are allowed here, such as Ti on MgO. The angle was not scored, and the height and the barrier are unchecked. Three pairs that were found later, on Y₂O₃ and BaTiO₃, were missed by 0.4 to 0.6 J/m², and leave those figures nearly as they are. Only 16 of the listed crystals were compared, so the rest are unchecked, as are films of Sb, Bi and compounds.", "properties": {"work of adhesion": {"bar": "missed, with an error in a change of 0.73 J/m² where at most 0.45 was allowed, and 73% of signs right where 80% were needed", "least_change_taken_as_resolved": "0.8 J/m²"}}, "failed": {"a work of adhesion's change between two substrates": "an error in a change of 0.68 J/m², against a bar of 0.45 and 0.60 for predicting no change"}}, "known_limit": "The work to part is the strained film's, while the metal's surface energy is the unstrained one. The contact angle, the cap on the work of adhesion and any interface energy therefore mix the two, and may be biased where the strain changes the film's area by over 5%, as it does in this cell. The size of that bias wasn't calculated.", "warnings": ["A barrier below about 1 eV may be no barrier at all, since r²SCAN's Fermi level stops near its own conduction edge, which lies up to 0.8 eV below HSE06's."], "work_of_adhesion_J_per_m2": 0.64, "work_to_part_J_per_m2": 0.64, "work_to_part_before_sides_relax_J_per_m2": 0.98, "work_to_part_by_PET_MAD_J_per_m2": 0.57, "given_back_as_sides_relax_J_per_m2": {"film": 0.1, "ceramic": 0.23}, "contact_angle_degrees": 85, "metal_surface_energy_J_per_m2": 0.59, "ceramic_surface_energy_mean_of_both_faces_J_per_m2": 0.84, "first_layer_above_highest_ceramic_atom_angstrom": 2.19, "first_layer_to_nearest_ceramic_atom": {"Sn–F": {"least_angstrom": 2.18, "mean_angstrom": 3.02, "film_atoms": 12, "film_atoms_near_the_least": 3, "near_means_within_angstrom": 0.35}, "Sn–Cd": {"least_angstrom": 2.8, "mean_angstrom": 3.39, "film_atoms": 12, "film_atoms_near_the_least": 4, "near_means_within_angstrom": 0.35}}, "in_the_top_angstrom_of_a_cell_of_the_bare_face": "2 F and 1 Cd", "area_angstrom2": 101.7, "film_principal_strains": [-0.0183, -0.0668], "angle_as_laid_between_film_shortest_in_plane_bond_and_face_shortest_repeat_degrees": 38.9, "k_mesh": [3, 3, 1], "electron_barrier_with_HSE06_edges_eV": 0.43, "ceramic_HSE06_gap_on_its_mesh_eV": 5.28, "barrier_range_over_the_middle_atoms_eV": 0.54, "barrier_definition": "The bulk's HSE06 conduction edge, lined up on the electrostatic potential at the slab's middle atoms, less the slab's r²SCAN+rVV10 Fermi level. The range is the span of those atoms' line-ups. That span is between single sites of a thin, relaxed slab, and isn't the mean's error. In 173 test designs the innermost atoms alone moved the mean by at most about 0.25 eV.", "bulk_HSE06_and_r2SCAN_edges_seconds_on_16_CPUs": 9, "crystals": ["CdF₂ is indexed in Fm-3m, with a = 5.364 Å, as DFT relaxed it. It started from the Crystallography Open Database's entry 9009006, which PET-MAD relaxed first."], "structure_relaxed_by_PET_MAD": {"cell_angstrom": [[-7.586, 5.364, 0.0], [-3.793, -10.729, 0.0], [0.0, 0.0, 30.499]], "elements": ["F", "F", "F", "F", "F", "F", "F", "F", "F", "F", "Cd", "Cd", "Cd", "Cd", "Cd", "F", "F", "F", "F", "F", "F", "F", "F", "F", "F", "Cd", "Cd", "Cd", "Cd", "Cd", "F", "F", "F", "F", "F", "F", "F", "F", "F", "F", "Cd", "Cd", "Cd", "Cd", "Cd", "F", "F", "F", "F", "F", "F", "F", "F", "F", "F", "Cd", "Cd", "Cd", "Cd", "Cd", "F", "F", "F", "F", "F", "F", "F", "F", "F", "F", "Cd", "Cd", "Cd", "Cd", "Cd", "Sn", "Sn", "Sn", "Sn", "Sn", "Sn", "Sn", "Sn", "Sn", "Sn", "Sn", "Sn", "Sn", "Sn", "Sn", "Sn", "Sn", "Sn", "Sn", "Sn", "Sn", "Sn", "Sn", "Sn", "Sn", "Sn", "Sn", "Sn", "Sn", "Sn", "Sn", "Sn", "Sn", "Sn", "Sn", "Sn", "Sn", "Sn", "Sn", "Sn", "Sn", "Sn", "Sn", "Sn", "Sn", "Sn", "Sn", "Sn"], "positions_angstrom": [[-5.69, -1.276, 5.5], [-9.483, -6.64, 5.5], [-1.897, -1.276, 5.5], [-5.69, -6.64, 5.5], [-9.483, -1.276, 5.5], [-5.691, -4.093, 5.5], [-5.691, 1.272, 5.5], [-1.898, -4.093, 5.5], [-1.898, 1.272, 5.5], [-9.484, -4.093, 5.5], [-7.587, -5.366, 5.67], [-7.587, -0.002, 5.67], [-3.794, -5.366, 5.67], [-3.794, -0.002, 5.67], [-7.587, 5.362, 5.67], [-7.587, -4.004, 7.457], [-7.587, 1.361, 7.457], [-3.794, -4.004, 7.457], [-3.794, 1.361, 7.457], [-3.794, -9.368, 7.457], [-7.587, -1.364, 7.458], [-7.587, 4.0, 7.458], [-3.794, -1.364, 7.458], [-7.587, -6.729, 7.458], [-3.794, -6.729, 7.458], [-5.69, -2.684, 7.365], [-5.69, 2.681, 7.365], [-1.897, -2.684, 7.365], [-5.69, -8.048, 7.365], [-9.483, -2.684, 7.365], [-5.69, -1.341, 9.329], [-5.69, 4.023, 9.329], [-1.897, -1.341, 9.329], [-5.69, -6.706, 9.329], [-9.483, -1.341, 9.329], [-5.69, -4.023, 9.329], [-5.69, 1.341, 9.329], [-1.897, -4.023, 9.329], [-1.897, 1.341, 9.329], [-9.483, -4.023, 9.329], [-7.586, -5.364, 9.329], [-7.586, -0.0, 9.329], [-3.793, -5.364, 9.329], [-3.793, -0.0, 9.329], [0.0, 0.0, 9.329], [-7.508, -4.005, 11.285], [-7.514, 1.354, 11.243], [-3.962, -4.031, 11.38], [-3.821, 1.335, 11.27], [-3.827, -9.357, 11.212], [-7.664, -1.35, 11.265], [-7.549, 4.029, 11.269], [-3.762, -1.372, 11.204], [-7.648, -6.702, 11.243], [-3.641, -6.692, 11.418], [-5.71, -2.616, 11.19], [-5.681, 2.686, 11.134], [-1.886, -2.714, 11.223], [-5.699, -8.027, 11.226], [-9.471, -2.741, 11.193], [-5.626, -1.24, 13.098], [-9.5, -6.802, 13.282], [-1.886, -1.409, 13.143], [-5.774, -6.55, 13.074], [-8.859, -1.632, 13.779], [-6.001, -3.885, 13.705], [-5.63, 1.416, 13.279], [-1.855, -4.286, 13.019], [-1.912, 1.352, 13.153], [-9.55, -4.149, 13.081], [-7.655, -5.351, 13.08], [-7.495, 0.012, 13.065], [-3.868, -5.324, 13.184], [-3.699, -0.066, 13.062], [-0.091, 0.036, 13.067], [-5.922, -0.533, 16.13], [-6.539, -6.781, 16.012], [-3.309, -2.249, 16.058], [-4.033, -8.528, 16.083], [-8.389, 1.363, 16.004], [-9.002, -4.896, 16.108], [-6.154, -3.574, 15.876], [-3.12, 0.88, 16.004], [-3.669, -5.392, 15.99], [-0.523, -0.867, 16.005], [-8.79, -1.85, 15.896], [-5.622, 2.682, 15.085], [-8.626, -1.859, 19.144], [-5.488, 2.612, 19.141], [-6.093, -3.666, 19.128], [-2.98, 0.81, 19.004], [-3.572, -5.455, 18.955], [-0.398, -0.959, 18.979], [-5.989, -0.401, 19.067], [-6.635, -6.651, 19.007], [-3.442, -2.191, 19.026], [-4.105, -8.444, 19.041], [-0.903, -3.966, 18.998], [-9.13, -4.829, 19.052], [-5.589, -0.665, 22.065], [-6.222, -6.924, 22.065], [-3.061, -2.454, 22.065], [-3.693, -8.712, 22.065], [-8.118, 1.123, 22.065], [-8.75, -5.136, 22.065], [-6.538, -3.348, 22.065], [-3.377, 1.123, 22.065], [-4.009, -5.136, 22.065], [-0.848, -0.666, 22.065], [-9.066, -1.56, 22.065], [-5.906, 2.911, 22.065], [-8.434, -2.007, 24.999], [-5.273, 2.464, 24.999], [-5.906, -3.795, 24.999], [-2.744, 0.676, 24.999], [-3.377, -5.583, 24.999], [-0.216, -1.112, 24.999], [-6.222, -0.218, 24.999], [-6.854, -6.477, 24.999], [-3.693, -2.007, 24.999], [-4.325, -8.265, 24.999], [-1.164, -3.795, 24.999], [-9.383, -4.689, 24.999]]}, "structure_relaxed_by_DFT": {"cell_angstrom": [[-7.586, 5.364, 0.0], [-3.793, -10.729, 0.0], [0.0, 0.0, 30.499]], "elements": ["F", "F", "F", "F", "F", "F", "F", "F", "F", "F", "Cd", "Cd", "Cd", "Cd", "Cd", "F", "F", "F", "F", "F", "F", "F", "F", "F", "F", "Cd", "Cd", "Cd", "Cd", "Cd", "F", "F", "F", "F", "F", "F", "F", "F", "F", "F", "Cd", "Cd", "Cd", "Cd", "Cd", "F", "F", "F", "F", "F", "F", "F", "F", "F", "F", "Cd", "Cd", "Cd", "Cd", "Cd", "F", "F", "F", "F", "F", "F", "F", "F", "F", "F", "Cd", "Cd", "Cd", "Cd", "Cd", "Sn", "Sn", "Sn", "Sn", "Sn", "Sn", "Sn", "Sn", "Sn", "Sn", "Sn", "Sn", "Sn", "Sn", "Sn", "Sn", "Sn", "Sn", "Sn", "Sn", "Sn", "Sn", "Sn", "Sn", "Sn", "Sn", "Sn", "Sn", "Sn", "Sn", "Sn", "Sn", "Sn", "Sn", "Sn", "Sn", "Sn", "Sn", "Sn", "Sn", "Sn", "Sn", "Sn", "Sn", "Sn", "Sn", "Sn", "Sn"], "positions_angstrom": [[-5.69, -1.276, 5.5], [-9.483, -6.64, 5.5], [-1.897, -1.276, 5.5], [-5.69, -6.64, 5.5], [-9.483, -1.276, 5.5], [-5.691, -4.093, 5.5], [-5.691, 1.272, 5.5], [-1.898, -4.093, 5.5], [-1.898, 1.272, 5.5], [-9.484, -4.093, 5.5], [-7.587, -5.366, 5.67], [-7.587, -0.002, 5.67], [-3.794, -5.366, 5.67], [-3.794, -0.002, 5.67], [-7.587, 5.362, 5.67], [-7.587, -4.004, 7.457], [-7.587, 1.361, 7.457], [-3.794, -4.004, 7.457], [-3.794, 1.361, 7.457], [-3.794, -9.368, 7.457], [-7.587, -1.364, 7.458], [-7.587, 4.0, 7.458], [-3.794, -1.364, 7.458], [-7.587, -6.729, 7.458], [-3.794, -6.729, 7.458], [-5.69, -2.684, 7.365], [-5.69, 2.681, 7.365], [-1.897, -2.684, 7.365], [-5.69, -8.048, 7.365], [-9.483, -2.684, 7.365], [-5.69, -1.341, 9.329], [-5.69, 4.023, 9.329], [-1.897, -1.341, 9.329], [-5.69, -6.706, 9.329], [-9.483, -1.341, 9.329], [-5.69, -4.023, 9.329], [-5.69, 1.341, 9.329], [-1.897, -4.023, 9.329], [-1.897, 1.341, 9.329], [-9.483, -4.023, 9.329], [-7.586, -5.364, 9.329], [-7.586, 0.0, 9.329], [-3.793, -5.364, 9.329], [-3.793, 0.0, 9.329], [0.0, 0.0, 9.329], [-7.547, -3.998, 11.216], [-7.483, 1.367, 11.208], [-3.962, -4.028, 11.248], [-3.824, 1.338, 11.232], [-3.802, -9.367, 11.174], [-7.658, -1.324, 11.237], [-7.538, 4.025, 11.249], [-3.786, -1.364, 11.18], [-7.634, -6.691, 11.202], [-3.665, -6.697, 11.35], [-5.726, -2.625, 11.283], [-5.664, 2.694, 11.204], [-1.903, -2.727, 11.222], [-5.683, -8.03, 11.242], [-9.469, -2.72, 11.269], [-5.647, -1.196, 13.094], [-9.391, -6.82, 13.285], [-1.92, -1.463, 13.088], [-5.793, -6.619, 13.046], [-8.825, -1.694, 13.682], [-5.889, -3.883, 13.384], [-5.619, 1.428, 13.284], [-1.921, -4.36, 12.797], [-1.865, 1.326, 13.047], [-9.544, -4.183, 13.032], [-7.622, -5.331, 13.06], [-7.516, 0.053, 13.068], [-3.933, -5.303, 13.119], [-3.696, -0.05, 13.049], [-0.075, -0.026, 13.076], [-5.899, -0.463, 16.194], [-6.533, -6.713, 16.029], [-3.326, -2.246, 16.012], [-4.028, -8.501, 15.884], [-8.39, 1.355, 15.738], [-9.039, -4.896, 16.086], [-6.116, -3.554, 15.812], [-3.042, 0.836, 15.849], [-3.624, -5.415, 15.898], [-0.437, -0.913, 15.917], [-8.729, -1.869, 15.855], [-5.526, 2.645, 15.17], [-8.744, -1.81, 19.037], [-5.566, 2.684, 19.006], [-6.195, -3.573, 18.904], [-3.091, 0.886, 18.835], [-3.658, -5.377, 18.897], [-0.488, -0.908, 18.917], [-5.907, -0.483, 19.094], [-6.533, -6.712, 18.992], [-3.322, -2.268, 18.97], [-4.003, -8.503, 18.878], [-0.776, -4.064, 18.746], [-9.031, -4.908, 19.026], [-5.584, -0.674, 21.98], [-6.216, -6.932, 21.98], [-3.055, -2.462, 21.98], [-3.687, -8.721, 21.98], [-8.113, 1.114, 21.98], [-8.745, -5.144, 21.98], [-6.532, -3.356, 21.98], [-3.371, 1.114, 21.98], [-4.003, -5.144, 21.98], [-0.842, -0.674, 21.98], [-9.061, -1.568, 21.98], [-5.9, 2.902, 21.98], [-8.429, -2.015, 24.914], [-5.268, 2.455, 24.914], [-5.9, -3.803, 24.914], [-2.739, 0.667, 24.914], [-3.371, -5.591, 24.914], [-0.21, -1.121, 24.914], [-6.216, -0.227, 24.914], [-6.848, -6.486, 24.914], [-3.687, -2.015, 24.914], [-4.319, -8.274, 24.914], [-1.158, -3.803, 24.914], [-9.377, -4.697, 24.914]]}, "notes_on_the_results": {"warnings": ["The ceramic's top, from which the height is taken, is at its highest F, and 0.53 Å above the bare face's. Of the atoms in its outer 1 Å, 4 of 10 F have risen by 0.13 to 0.53 Å, 1 of 5 Cd has risen by 0.13 Å and 4 of 10 F have sunk by 0.11 to 0.36 Å. The rest have kept their heights within 0.1 Å."]}, "run_times": ["search of a film's placings with PET-MAD (123 atoms): 88 s on 16 vCPUs (Intel Xeon).", "r²SCAN+rVV10 relaxation of a slab, 5 runs (48 to 123 atoms): 48 to 1,842 s each on 16 vCPUs (AMD EPYC, Intel Xeon).", "r²SCAN+rVV10 levels of a slab (123 atoms): 109 s on 16 vCPUs (AMD EPYC)."]}